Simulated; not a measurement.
{"formula": "Cs3La3HfS8", "space_group": "R-3m", "property": "band gap", "method": {"name": "HSE06, without phonons or spin–orbit coupling, but for the values that name the coupling", "program": "dft", "known_error": "In our tests on 150 semiconductors to which it gave 1 to 4 eV, HSE06 missed the measured gap by 0.3 eV on average, and was up to about 1 eV too narrow in ionic ones."}, "notes": ["The change that spin–orbit coupling makes to the gap is from HSE06 made self-consistent with it.", "In our tests on 16 gaps under 4 eV, HSE06 with the coupling was 0.2 eV narrower than measured on average, and it can be 1 eV narrower in an ionic crystal."], "structure": {"cell": {"a": 8.32, "c": 24.444}, "sites": [["Cs", "9d", 0.5, 0, 0.5], ["La", "9e", 0.5, 0, 0], ["Hf", "3a", 0, 0, 0], ["S", "6c", 0, 0, 0.2699], ["S", "18h", 0.1501, 0.8499, 0.0586]], "relaxed_in": "r²SCAN+rVV10", "starting_structure": "a calculated one from the Alexandria database"}, "values": {"band_gap_eV": 2.95, "gap_type": "direct", "valence_top_at": "Γ", "conduction_bottom_at": "Γ", "least_direct_gap_eV": 2.95, "band_gap_with_spin_orbit_eV": 2.9, "least_direct_gap_with_spin_orbit_eV": 2.9}, "ground_state": {"method": "r²SCAN+rVV10", "program": "dft", "energy_above_hull_meV_per_atom": 40, "band_gap_eV": 2.43, "band_gap_with_spin_orbit_eV": 2.38, "magnetic_order": "none"}, "run_times": {"this_property": ["HSE06 single point with band energies (15 atoms, 25 k-points, bands at 5 k-points): 39 s on 16 vCPUs (Intel Xeon).", "HSE06 single point (15 atoms, 2×2×2 k-mesh): 12 s on 16 vCPUs (Intel Xeon).", "HSE06+SOC single point (15 atoms, 2×2×2 k-mesh): 52 s on 16 vCPUs (Intel Xeon).", "Together these used 27 vCPU-minutes."]}}